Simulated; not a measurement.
{"step": "Co(CH2CHCH2)* + O* → Co(CH2CHCH)* + OH*", "face": "Co(0001)", "about": "Part of a network of reactions for the thermal atomic layer deposition of Co on itself. The slab was cut from the crystal at rev-vdW-DF2's lattice (a = 2.478, c = 4.003 Å), and is 6.0 Å thick, with its lowest 50% of atoms held. It's a magnet in rev-vdW-DF2, with up to 1.7 μB on an atom, and the learned potentials that proposed its structures take no spin. In rev-vdW-DF2's tests of this slab with Cl, CO and an adatom, a finer k-mesh than the energies' moved an energy of adsorption by up to 0.02 eV (1.2%), a wider cell (where the site was the same) by 0.01 eV (0.7%), and more held layers by 0.02 eV (0.9%), where the percentages are of those energies' mean size. r²SCAN+rVV10 makes the clean slab a stronger magnet than rev-vdW-DF2 does (1.80 μB an atom against 1.67), and can stand apart on it: counted from CH₄ and H₂, it puts a C atom 0.67 eV higher, against at most 0.13 on the pure metals without spin.", "method": "Plane-wave PAW DFT in our DFT code. rev-vdW-DF2 made the structures and vibrations, from starts that learned potentials proposed, and r²SCAN+rVV10, optB88-vdW and RPBE are single points on those structures. optB88-vdW is close kin to rev-vdW-DF2, so their agreement shows little, and RPBE has no dispersion, so it binds large fragments too weakly. A star marks what is adsorbed. Each fragment is alone in its cell on a clean face, where a film that grows is crowded and rough. Energies are electronic, with no zero-point energy unless they say so. The slab is Co64, with its lowest 32 atoms held, in a cell of 0.85 nm² by 22.5 Å, with a dipole correction. Its k-mesh is 2×2 shifted for structures and 3×3 shifted for energies, which are extrapolated from a Gaussian smearing of 0.2 eV. Each energy had a search for lower electronic states. rev-vdW-DF2's also tested for a magnet, and the other methods have spin only where it found one. Wavenumbers are with the slab held still, so by the reduced mass the stretch of a bond to one of its atoms is too low, by up to about half where that atom is much the lighter. Reactants and products are each at their lowest found, and apart, from runs that aren't among those timed here. Atoms count as bonded within 1.22 times the sum of their covalent radii plus 0.1 Å, and hollows of different stacking aren't told apart.", "search": "The learned potential PET-MAD began 18 scans and 40 guesses with the bonds half made, and refined the lowest, which it also tried at 24 other places. Another learned potential climbed from 32 copies of the lowest tops. DFT tried 4 of the lowest paths, and a lower one may exist. Moves between sites and conformers are taken to be faster than the step. One calculator jumped between all these structures, which is the likely cause of any warning on its trajectory's energy.", "known_errors": ["Against 15 barriers of small molecules on Ru, Rh, Ir and NiAl, derived from measurements (three are those of functionals that match molecular beams, one of them RPBE), the mean absolute error was 0.41 eV (46% of the mean size) in rev-vdW-DF2, 0.50 (55%) in r²SCAN+rVV10, 0.35 (39%) in optB88-vdW and 0.16 (18%) in RPBE. On average rev-vdW-DF2 put the 7 from the gas 0.56 eV (77%) too low, the 5 splittings on the surface 0.29 eV (31%) too low and the 3 recombinations 0.28 eV (22%) too high. In rev-vdW-DF2, 29 differences between them of over 0.2 eV (0.87 on average) were 58% off, and 86% had the right sign. So rev-vdW-DF2 missed our pass mark (0.2 eV and 25%, with differences under 50% off and 85% right in sign). RPBE met it. Trends between faces are barely tested. No measured case had a halogen, a precursor or a large ligand, or was on Mo or a silicide.", "In all 26 whole reactions that were checked against tabulated enthalpies (of metal halides, carbonyls and RuO₄), all four methods put the way from the gaseous precursor to the film too far uphill, by a mean 1.6 to 1.9 eV a molecule (47% to 57% of the mean size). Their spread doesn't show this error, and how it's shared among the steps is unknown.", "A random 162 steps were searched again on PET-MAD alone, about three times as hard and from another seed. In rev-vdW-DF2 its top was over 0.1 eV lower (about 14% of a typical barrier) in 24, and that much higher in 11. Only 10 of the lower ones were converged saddles that lead to the products, and those were at most 0.5 eV lower.", "As a test of the program alone, VASP made r²SCAN+rVV10 single points on the same structures for 1099 steps of smaller fragments without spin. Its barriers differed from our DFT code's by a mean 0.004 eV (0.6% of their mean size), and by at most 0.03."], "outcome": "The top is a saddle that was converged on DFT's forces, with a negative curvature along its mode. DFT relaxations from its two sides gave the structures before and after it. Those could stop at 0.05 eV/Å, so either may be a shelf and no true minimum.", "top_above_the_reactants_eV": {"rev-vdW-DF2": 1.15, "r²SCAN+rVV10": 0.99, "optB88-vdW": 1.2, "RPBE": 1.12, "range": "0.21 eV, 19% of their mean size (0.21 eV without RPBE)"}, "reaction_energy_eV": {"rev-vdW-DF2": 0.17, "r²SCAN+rVV10": -0.12, "optB88-vdW": 0.28, "RPBE": 0.38, "range": "0.50 eV, 211% of their mean size (0.40 eV without RPBE)", "signs": "differ"}, "rates": {"about": "By transition-state theory, at kT/h over the highest in free energy of the top and the two sides, with no tunnelling, diffusion or count of equivalent paths. Where two fragments meet, a constant is per site, and is to be multiplied by both coverages. The adsorbate's atoms vibrate harmonically on a rigid slab, with imaginary modes and those under 50 cm⁻¹ raised to that, which understates the entropy of what is loosely bound.", "°C": [200, 300, 400], "forward": {"rev-vdW-DF2_zero_point_change_to_the_top_eV": -0.13, "rev-vdW-DF2_prefactor_over_the_top_at_300_°C_per_s": "7.5e+12", "log10_rate_constant_per_s": {"rev-vdW-DF2": [2.0, 3.9, 5.3], "r²SCAN+rVV10": [3.6, 5.2, 6.4], "optB88-vdW": [1.3, 3.4, 4.9], "RPBE": [2.3, 4.2, 5.5], "range": [2.3, 1.8, 1.5], "range_without_RPBE": [2.3, 1.8, 1.5]}}, "backward": {"rev-vdW-DF2_zero_point_change_to_the_top_eV": -0.09, "rev-vdW-DF2_prefactor_over_the_top_at_300_°C_per_s": "1.0e+13", "log10_rate_constant_per_s": {"rev-vdW-DF2": [3.5, 5.2, 6.3], "r²SCAN+rVV10": [2.0, 4.0, 5.3], "optB88-vdW": [4.1, 5.7, 6.8], "RPBE": [6.1, 7.3, 8.1], "range": [4.1, 3.3, 2.8], "range_without_RPBE": [2.1, 1.7, 1.5]}}}, "in_rev-vdW-DF2": {"apart": {"Co(CH2CHCH2)*": "Co to 3 Co; C to 1 Co; C to 3 Co", "O*": "O to 3 Co", "Co(CH2CHCH)*": "Co to 3 Co; C to 3 Co; C to 1 Co; C to 2 Co", "OH*": "O to 3 Co"}, "along_the_path": {"before": {"eV_against_the_top_on_the_structures_mesh": -0.94, "parting_C7–H8_Å": 1.11, "forming_H8–O10_Å": 2.27, "bonded": "Co to 3 Co; C to 3 Co; O to 3 Co"}, "top": {"eV_against_the_top_on_the_structures_mesh": 0.0, "parting_C7–H8_Å": 1.51, "forming_H8–O10_Å": 1.25, "bonded": "Co to 3 Co; C to 1 Co; C to 3 Co; H to 1 Co; O to 3 Co"}, "after": {"eV_against_the_top_on_the_structures_mesh": -0.61, "parting_C7–H8_Å": 3.12, "forming_H8–O10_Å": 0.97, "bonded": "Co to 3 Co; C to 1 Co; C to 3 Co; O to 3 Co"}}, "at_the_top": {"bonds_to_the_slab_Å": {"Co1–Co(s)": [2.21, 2.26, 2.43], "C5–Co(s)": [2.3], "C7–Co(s)": [2.02, 2.11, 2.25], "H8–Co(s)": [1.79], "O10–Co(s)": [1.92, 1.93, 2.09]}, "own_bonds_Å": {"Co1–C2": 2.0, "Co1–C5": 2.36, "C2–C5": 1.43, "C5–C7": 1.45, "H8–O10": 1.25}, "bader_charge_e": -1.03, "bader_charges_e": {"Co1": 0.26, "C2": -0.2, "C5": -0.1, "C7": -0.5, "O10": -1.01}, "work_function_eV": {"clean": 5.21, "with_it": 4.49}, "d_band_centre_of_the_bonded_atoms_when_clean_eV": -1.39, "moment_of_the_cell_μB": {"clean": 106.89, "with_it": 108.27}, "largest_move_of_a_slab_atom_Å": 0.17, "wavenumbers_cm-1": "1501i 79 95 154 184 207 220 283 320 349 398 442 454 561 636 719 836 888 922 1041 1138 1164 1196 1345 1406 1433 2729 2965 2973 3062", "structure_Å": "Co1 0.00 0.00 1.75; C2 1.23 -0.57 3.22; H3 2.01 0.18 3.38; H4 0.57 -0.75 4.07; C5 1.53 -1.68 2.37; H6 0.84 -2.53 2.43; C7 2.76 -1.93 1.63; H8 2.87 -3.43 1.73; H9 3.64 -1.38 2.05; O10 2.82 -4.63 1.38; Co(s) -0.97 -1.02 -0.02; Co(s) 1.55 -1.00 0.17; Co(s) 0.36 1.25 -0.03; Co(s) 2.82 -3.08 -0.03; Co(s) 4.03 -0.97 0.05; Co(s) 1.54 -5.28 0.10; Co(s) 4.09 -5.27 0.09"}}, "run_times": ["a search for a fragment's poses with the learned potential PET-MAD (73 atoms): 701 s on 16 vCPUs (Intel Xeon).", "a search for a step's saddles with the learned potential PET-MAD (74 atoms): 2,942 s on 16 vCPUs (Intel Xeon).", "rev-vdW-DF2 search for a saddle and its ends in our DFT code, with the learned potential PET-MAD choosing the steps, 2 runs (74 atoms): 850 to 1,218 s each on 16 vCPUs (AMD EPYC).", "rev-vdW-DF2 relaxation of a slab in our DFT code (64 atoms): 82 s on 16 vCPUs (Intel Xeon).", "rev-vdW-DF2 single point on a slab in our DFT code, with a search for lower electronic states, 3 runs (64 to 74 atoms): 138 to 465 s each on 16 vCPUs (Intel Xeon).", "r²SCAN+rVV10 single point on a slab in our DFT code, with a search for lower electronic states, 2 runs (64 to 74 atoms): 234 to 241 s each on 16 vCPUs (AMD EPYC).", "optB88-vdW single point on a slab in our DFT code, with a search for lower electronic states, 2 runs (64 to 74 atoms): 144 to 277 s each on 16 vCPUs (AMD EPYC, Intel Xeon).", "RPBE single point on a slab in our DFT code, with a search for lower electronic states, 2 runs (64 to 74 atoms): 124 to 261 s each on 16 vCPUs (AMD EPYC).", "searches for saddles and their ends with a learned potential, and not DFT (74 atoms): 18 s on one shared H100.", "rev-vdW-DF2 force constants of an adsorbate by finite differences in our DFT code, 2 runs (74 atoms): 901 to 1,919 s each on 16 vCPUs (Intel Xeon)."]}